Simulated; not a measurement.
{"formula": "Rb2AgBr3", "space_group": "Pnma", "property": "band gap", "method": {"name": "HSE06, without phonons or spin–orbit coupling, but for the values that name the coupling", "program": "dft", "known_error": "In our tests on ten ionic halides to which it gave 4 to 6 eV, HSE06 was 1.1 to 2.6 eV narrower than the measured band gap."}, "notes": ["HSE06's band edges were sought on its k-mesh, at points where the ground state's bands lie at or near their edges, and where its own levels pointed to a narrower gap. So a place that symmetry doesn't fix is usually taken from those bands, and is only rough.", "Coordinates of k are in the reciprocal axes of the conventional cell."], "values": {"band_gap_eV": 4.01, "gap_type": "indirect, but nearly direct", "valence_top_at": "near k = (0.37, 0, 0)", "conduction_bottom_at": "Γ", "least_direct_gap_eV": 4.02, "least_direct_gap_at": "Γ", "band_gap_with_spin_orbit_eV": 3.95}, "structure": {"cell": {"a": 9.474, "b": 4.627, "c": 18.512}, "sites": [["Rb", "4c", 0.073, 0.25, 0.2116], ["Rb", "4c", 0.248, 0.25, 0.9591], ["Ag", "4c", 0.1281, 0.25, 0.6348], ["Br", "4c", 0.0036, 0.25, 0.4009], ["Br", "4c", 0.1936, 0.25, 0.7767], ["Br", "4c", 0.3846, 0.25, 0.5722]], "relaxed_in": "r²SCAN+rVV10", "starting_structure": "a calculated one from the Materials Project"}, "ground_state": {"method": "r²SCAN+rVV10", "program": "dft", "energy_above_hull_meV_per_atom": 0, "band_gap_eV": 3.18, "magnetic_order": "none"}, "notes_on_the_results": {"notes": ["At their nearest, the two edges' k-points lie 0.24 Å⁻¹ apart.", "The gap with spin–orbit coupling is HSE06's, less the 0.06 eV that the coupling takes from the gap in r²SCAN on this structure."]}, "run_times": {"this_property": ["HSE06 single point with band energies (24 atoms, 8 k-points, bands at 5 k-points): 42 s on 32 vCPUs (AMD EPYC).", "r²SCAN single point (24 atoms, 12 k-points): 19 s on 4 vCPUs (AMD EPYC).", "r²SCAN single point (24 atoms, 60 k-points): 19 s on 16 vCPUs (AMD EPYC).", "r²SCAN single point with band energies, 2 runs (24 atoms, 12 k-points): 13 s (bands at 33 k-points) and 16 s (bands at 12 k-points) on 16 vCPUs (AMD EPYC).", "r²SCAN single point with band energies (24 atoms, 12 k-points, bands at 8 k-points): 29 s on 4 vCPUs (AMD EPYC).", "r²SCAN+SOC single point with band energies (24 atoms, 12 k-points, with a search for the band edges over many further k-points): 38 s on 16 vCPUs (AMD EPYC).", "Together these used 49 vCPU-minutes.", "Of these, the runs added for a study of the band edges with spin–orbit coupling (methods run: r²SCAN, r²SCAN+SOC) used 26 vCPU-minutes.", "A calculation may also rest on runs that weren't added for it."]}}